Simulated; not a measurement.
{"material": "VNi₃ on CdTe(110)", "family": "metallic compounds on III–V and II–VI semiconductors", "design": {"semiconductor": "CdTe", "face": "(110)", "contact": "VNi3"}, "name": "VNi₃ on CdTe(110)", "semiconductor": "CdTe", "semiconductor_face": "(110)", "contact": "VNi3", "contact_structure": "relaxed from COD 1537762", "contact_space_group": "I4/mmm", "spin": "none, so any magnetic order is left out", "terminating_element": null, "segregated_element": null, "method": "Periodic cells of alternating semiconductor and contact, each with two interfaces and its own orientation of the contact, which takes the strain. The learned potential PET-MAD chose each cell's endings and arrangement. Our DFT code then relaxed all but the semiconductor's middle in r²SCAN (PAW, 480 eV). A barrier joins r²SCAN's Fermi level to the bulk's HSE06 band edges through the electrostatic potential in that middle, with spin–orbit coupling in the valence edge. It and the interface energy are means of the cell's two interfaces. The interface energy is against the bulk semiconductor and the strained contact, whose strain energy is the learned potential's, at the chemical potentials given, which are in the middle of any range that is left free, and against the pure element for any added atoms. That with no reservoir has each cell at the potentials that favour it least, of those that the two crystals allow. A relaxation has settled once its forces are under 0.12 eV/Å and the next step promises under 0.03 eV, or once they are under 0.35 eV/Å and two steps have gained under 0.03 eV.", "check_against_measurements": {"summary": "This method failed its comparison with measurements on such contacts. Against 47 published barriers of cleanly laid contacts on III–V crystals, nearly all pure metals and two on an antimony-covered face, it was 0.30 eV off (root mean square), and 0.19 eV too low on average. The difference between two contacts on one crystal was 0.22 eV off, which is worse than the 0.17 eV of predicting none, though the difference between two semiconductors under one metal did beat that. These compounds, the ordered alloys and interface energies are unchecked. So these values are this method's, and aren't known to be a real contact's.", "properties": {}}, "notes": ["every interface is clean and at 0 K; the search lets the outer 3 to 4 Å of each crystal mix, which for a reactive metal can take up most or all of the contact, as that may be only 11 Å thick", "the search is short and can miss the lowest arrangement, and the barriers have no image lowering or band bending", "the k-mesh is shifted to leave out the zone's centre, so states at a band's very edge aren't sampled; a negative barrier means that the Fermi level lies in the band, and its size is rough", "VASP supplied the band edges' small steps from the k-mesh to the true extrema, and the spin–orbit shift", "the comparison with measurements above has no II–VI crystal; in a separate one, electron barriers on ZnS, ZnTe and CdTe were nearly 0.4 eV too low"], "caution": "Some of these results are doubtful; see the notes after them.", "electron_barrier_eV": -0.06, "hole_barrier_eV": 1.3, "hse06_band_gap_eV": 1.24, "interface_energy_J_per_m2": 1.21, "interface_energy_with_no_reservoir_J_per_m2": 1.5, "values_are": "means over the cells", "cells_without_a_result": 0, "barrier_standard_error_eV": 0.09, "barrier_standard_error_is": "from the difference between a cell's two interfaces", "chemical_potentials_against_the_elements_eV": {"Cd": -0.57, "Te": -0.57, "V": -0.45, "Ni": -0.15}, "cells": [{"contact_face": "(103)", "contact_strains_percent": [6.7, -3.2], "area_angstrom2": 91.3, "formula": "Cd36Ni84Te39V24", "electron_barrier_eV": 0.05, "hole_barrier_eV": 1.19, "interface_energy_J_per_m2": 1.08, "k_mesh": [4, 2, 1], "largest_force_eV_per_angstrom": 0.101, "relaxation_settled": true, "thickest_mixed_layer_angstrom": 0.0, "contact_atoms": 108, "contact_atoms_over_3.6_angstrom_from_the_semiconductors": 68, "structure_from_the_learned_potential": {"lattice_angstrom": [[4.639, 6.561, 0.0], [-9.278, 6.561, 0.0], [4.132, 1.274, 41.084]], "species": ["Ni", "Ni", "Ni", "Ni", "Ni", "Ni", "Ni", "Ni", "Ni", "Ni", "Ni", "Ni", "V", "V", "V", "V", "Ni", "Ni", "Ni", "Ni", "Ni", "Ni", "Ni", "Ni", "Ni", "Ni", "Ni", "Ni", "Te", "Cd", "Cd", "Cd", "Te", "Te", "Te", "Te", "Te", "Te", "Cd", "Cd", "Cd", "Te", "Te", "Te", "Cd", "Cd", "Cd", "Te", "Te", "Te", "Cd", "Cd", "Cd", "Te", "Te", "Te", "Cd", "Cd", "Cd", "Te", "Te", "Te", "Cd", "Cd", "Cd", "Te", "Te", "Te", "Cd", "Cd", "Cd", "Te", "Te", "Te", "Cd", "Cd", "Cd", "Te", "Te", "Te", "Cd", "Cd", "Cd", "Te", "Te", "Cd", "Cd", "Cd", "Te", "Cd", "Cd", "Te", "Te", "Cd", "Te", "Te", "Te", "Te", "Te", "Cd", "Cd", "Cd", "Te", "Ni", "Ni", "Ni", "Ni", "Ni", "Ni", "Ni", "Ni", "Ni", "Ni", "Ni", "Ni", "V", "V", "V", "V", "Ni", "Ni", "Ni", "Ni", "Ni", "Ni", "Ni", "Ni", "Ni", "Ni", "Ni", "Ni", "V", "V", "V", "V", "Ni", "Ni", "Ni", "Ni", "Ni", "Ni", "Ni", "Ni", "Ni", "Ni", "Ni", "Ni", "V", "V", "V", "V", "Ni", "Ni", "Ni", "Ni", "Ni", "Ni", "Ni", "Ni", "Ni", "Ni", "Ni", "Ni", "V", "V", "V", "V", "Ni", "Ni", "Ni", "Ni", "Ni", "Ni", "Ni", "Ni", "Ni", "Ni", "Ni", "Ni", "V", "V", "V", "V"], "cartesian_positions_angstrom": [[0.526, 4.272, -15.914], [-5.295, 10.815, -15.889], [-2.953, 4.309, -15.905], [-1.804, 10.845, -15.872], [3.746, 6.804, -15.452], [0.324, 6.824, -15.447], [-3.174, 6.822, -15.386], [-6.691, 6.808, -15.375], [-1.079, 2.748, -15.004], [0.114, 9.355, -14.942], [-3.384, 9.311, -14.885], [-6.902, 9.322, -14.875], [-1.267, 5.3, -14.504], [-3.669, 11.816, -14.473], [-4.776, 5.308, -14.44], [2.159, 5.21, -14.44], [0.72, 1.26, -14.005], [2.022, 7.769, -14.015], [-1.517, 7.816, -13.989], [-5.026, 7.749, -13.921], [-2.754, 3.805, -13.462], [-5.191, 10.357, -13.435], [0.493, 3.834, -13.443], [-1.649, 10.442, -13.406], [3.736, 6.23, -13.119], [0.41, 6.254, -13.073], [-3.046, 6.212, -13.026], [-6.87, 6.303, -12.988], [0.226, 8.681, -12.423], [-6.952, 8.859, -12.163], [-3.35, 8.698, -12.136], [-0.99, 2.02, -12.06], [-4.976, 5.473, -11.644], [-1.127, 4.963, -11.644], [-4.038, 11.663, -11.552], [-2.37, 8.314, -9.379], [-2.241, 1.553, -9.381], [-6.962, 8.38, -9.28], [-0.056, 6.661, -9.266], [0.113, 0.079, -9.002], [-4.68, 6.781, -8.918], [-4.601, 4.849, -6.931], [-4.612, 11.421, -6.886], [-0.049, 4.956, -7.011], [-2.293, 9.81, -6.948], [-7.009, 9.916, -6.887], [-2.268, 3.182, -7.024], [-2.32, 8.201, -4.639], [-6.959, 8.201, -4.639], [-2.32, 1.64, -4.639], [-4.639, 6.561, -4.639], [-9.278, 6.561, -4.639], [0.0, 6.561, -4.639], [-4.639, 4.92, -2.32], [-4.639, 11.481, -2.32], [0.0, 4.92, -2.32], [-2.32, 9.841, -2.32], [-6.959, 9.841, -2.32], [-2.32, 3.28, -2.32], [-2.32, 8.201, 0.0], [-6.959, 8.201, 0.0], [-2.32, 1.64, 0.0], [-4.639, 6.561, 0.0], [-9.278, 6.561, 0.0], [0.0, 6.561, 0.0], [-4.639, 4.92, 2.32], [-4.639, 11.481, 2.32], [0.0, 4.92, 2.32], [-2.32, 9.841, 2.32], [-6.959, 9.841, 2.32], [-2.32, 3.28, 2.32], [-2.32, 8.201, 4.639], [-6.959, 8.201, 4.639], [-2.32, 1.64, 4.639], [-4.639, 6.561, 4.639], [-9.278, 6.561, 4.639], [0.0, 6.561, 4.639], [-4.64, 4.929, 6.978], [-4.648, 11.521, 7.007], [0.009, 4.933, 6.982], [-2.332, 9.884, 6.886], [-6.947, 9.872, 6.898], [-2.315, 3.295, 6.932], [-2.29, 8.118, 9.141], [-6.962, 8.166, 9.203], [4.559, 6.649, 9.303], [0.09, 6.557, 9.302], [-4.637, 6.545, 9.308], [-2.344, 1.755, 9.336], [-2.275, 10.161, 10.976], [2.285, 3.522, 11.198], [-4.614, 11.545, 11.634], [0.002, 5.055, 11.717], [-2.305, 3.359, 11.711], [-4.662, 5.06, 11.726], [2.684, 7.747, 13.736], [-7.742, 8.792, 14.118], [-4.219, 8.595, 14.136], [-0.763, 8.789, 14.176], [1.158, 5.206, 14.522], [-5.883, 5.229, 14.539], [-4.545, 11.679, 14.592], [-2.297, 4.984, 14.873], [-2.438, 7.466, 15.473], [-0.166, 1.03, 15.475], [-6.018, 7.6, 15.51], [0.965, 7.61, 15.529], [-2.728, 9.949, 15.83], [-6.309, 10.053, 15.88], [-0.395, 3.462, 15.898], [-4.059, 3.512, 15.94], [2.818, 6.061, 16.426], [-4.187, 6.082, 16.45], [-7.614, 6.069, 16.454], [-0.633, 6.036, 16.469], [-2.015, 2.022, 16.856], [-4.357, 8.585, 16.933], [-7.831, 8.582, 16.957], [-0.886, 8.555, 16.992], [-4.58, 11.072, 17.341], [-5.799, 4.546, 17.403], [-2.27, 4.492, 17.41], [1.228, 4.544, 17.401], [-0.161, 0.484, 17.843], [1.008, 7.041, 17.868], [-5.949, 7.044, 17.876], [-2.493, 7.027, 17.896], [-2.716, 9.563, 18.351], [-6.166, 9.566, 18.348], [-0.385, 3.009, 18.352], [-3.863, 2.99, 18.371], [-4.098, 5.51, 18.841], [-0.59, 5.522, 18.841], [-7.572, 5.534, 18.829], [2.894, 5.526, 18.81], [-4.298, 8.054, 19.352], [-0.823, 8.045, 19.365], [-7.776, 8.061, 19.338], [-1.979, 1.503, 19.313], [-4.517, 10.586, 19.799], [-1.05, 10.567, 19.818], [1.283, 4.019, 19.801], [-2.209, 4.025, 19.817], [-2.431, 6.53, 20.321], [1.06, 6.538, 20.301], [-5.905, 6.533, 20.309], [4.533, 6.547, 20.291], [0.836, 9.064, 20.812], [-0.33, 2.517, 20.79], [-2.644, 9.062, 20.814], [-6.116, 9.07, 20.794], [-4.032, 5.028, 21.306], [-0.543, 5.036, 21.294], [-2.863, 11.592, 21.294], [2.939, 5.041, 21.275], [-4.244, 7.552, 21.782], [-0.765, 7.551, 21.791], [-7.726, 7.563, 21.764], [2.713, 7.568, 21.757], [-2.15, 3.525, 22.26], [1.334, 3.529, 22.234], [-0.989, 10.072, 22.273], [-4.463, 10.079, 22.246], [1.115, 6.055, 22.742], [-4.681, 12.612, 22.727], [-2.369, 6.038, 22.761], [-5.852, 6.041, 22.748], [0.893, 8.581, 23.258], [-0.266, 2.027, 23.22], [-2.582, 8.565, 23.261], [-6.067, 8.577, 23.222], [-3.973, 4.529, 23.758], [-0.487, 4.548, 23.734], [-2.809, 11.081, 23.742], [2.995, 4.558, 23.702], [2.78, 7.076, 24.191], [-7.672, 7.05, 24.192], [-0.712, 7.065, 24.232], [-4.198, 7.046, 24.216], [1.396, 3.05, 24.67], [-4.413, 9.576, 24.707], [-2.082, 3.044, 24.717], [-0.938, 9.581, 24.768]]}, "structure_relaxed_in_r2scan": {"lattice_angstrom": [[4.639, 6.561, 0.0], [-9.278, 6.561, 0.0], [4.115, 1.248, 41.086]], "species": ["Ni", "Ni", "Ni", "Ni", "Ni", "Ni", "Ni", "Ni", "Ni", "Ni", "Ni", "Ni", "V", "V", "V", "V", "Ni", "Ni", "Ni", "Ni", "Ni", "Ni", "Ni", "Ni", "Ni", "Ni", "Ni", "Ni", "Te", "Cd", "Cd", "Cd", "Te", "Te", "Te", "Te", "Te", "Te", "Cd", "Cd", "Cd", "Te", "Te", "Te", "Cd", "Cd", "Cd", "Te", "Te", "Te", "Cd", "Cd", "Cd", "Te", "Te", "Te", "Cd", "Cd", "Cd", "Te", "Te", "Te", "Cd", "Cd", "Cd", "Te", "Te", "Te", "Cd", "Cd", "Cd", "Te", "Te", "Te", "Cd", "Cd", "Cd", "Te", "Te", "Te", "Cd", "Cd", "Cd", "Te", "Te", "Cd", "Cd", "Cd", "Te", "Cd", "Cd", "Te", "Te", "Cd", "Te", "Te", "Te", "Te", "Te", "Cd", "Cd", "Cd", "Te", "Ni", "Ni", "Ni", "Ni", "Ni", "Ni", "Ni", "Ni", "Ni", "Ni", "Ni", "Ni", "V", "V", "V", "V", "Ni", "Ni", "Ni", "Ni", "Ni", "Ni", "Ni", "Ni", "Ni", "Ni", "Ni", "Ni", "V", "V", "V", "V", "Ni", "Ni", "Ni", "Ni", "Ni", "Ni", "Ni", "Ni", "Ni", "Ni", "Ni", "Ni", "V", "V", "V", "V", "Ni", "Ni", "Ni", "Ni", "Ni", "Ni", "Ni", "Ni", "Ni", "Ni", "Ni", "Ni", "V", "V", "V", "V", "Ni", "Ni", "Ni", "Ni", "Ni", "Ni", "Ni", "Ni", "Ni", "Ni", "Ni", "Ni", "V", "V", "V", "V"], "cartesian_positions_angstrom": [[0.54, 4.277, -15.916], [-5.284, 10.834, -15.89], [-2.945, 4.328, -15.906], [-1.8, 10.871, -15.884], [3.752, 6.822, -15.443], [0.321, 6.846, -15.451], [-3.161, 6.851, -15.383], [-6.697, 6.832, -15.373], [-1.078, 2.743, -15.0], [0.127, 9.34, -14.952], [-3.379, 9.318, -14.894], [-6.881, 9.313, -14.884], [-1.249, 5.302, -14.534], [-3.661, 11.812, -14.487], [-4.767, 5.319, -14.49], [2.162, 5.206, -14.445], [0.727, 1.251, -14.001], [2.017, 7.758, -14.007], [-1.484, 7.811, -13.99], [-5.012, 7.725, -13.913], [-2.763, 3.822, -13.469], [-5.214, 10.379, -13.431], [0.499, 3.836, -13.443], [-1.66, 10.465, -13.431], [3.728, 6.23, -13.11], [0.413, 6.256, -13.082], [-3.027, 6.227, -13.027], [-6.864, 6.325, -12.982], [0.258, 8.66, -12.41], [-6.946, 8.867, -12.166], [-3.344, 8.728, -12.169], [-0.987, 2.009, -12.065], [-4.967, 5.492, -11.673], [-1.106, 4.932, -11.66], [-4.04, 11.685, -11.55], [-2.383, 8.292, -9.38], [-2.259, 1.558, -9.339], [-6.974, 8.376, -9.274], [-0.06, 6.646, -9.308], [0.095, 0.064, -9.026], [-4.698, 6.752, -8.953], [-4.613, 4.85, -6.913], [-4.614, 11.417, -6.87], [-0.052, 4.964, -6.993], [-2.3, 9.797, -6.987], [-7.019, 9.914, -6.912], [-2.275, 3.192, -7.036], [-2.32, 8.201, -4.639], [-6.959, 8.201, -4.639], [-2.32, 1.64, -4.639], [-4.639, 6.561, -4.639], [-9.278, 6.561, -4.639], [0.0, 6.561, -4.639], [-4.639, 4.92, -2.32], [-4.639, 11.481, -2.32], [0.0, 4.92, -2.32], [-2.32, 9.841, -2.32], [-6.959, 9.841, -2.32], [-2.32, 3.28, -2.32], [-2.32, 8.201, 0.0], [-6.959, 8.201, 0.0], [-2.32, 1.64, 0.0], [-4.639, 6.561, 0.0], [-9.278, 6.561, 0.0], [0.0, 6.561, 0.0], [-4.639, 4.92, 2.32], [-4.639, 11.481, 2.32], [0.0, 4.92, 2.32], [-2.32, 9.841, 2.32], [-6.959, 9.841, 2.32], [-2.32, 3.28, 2.32], [-2.32, 8.201, 4.639], [-6.959, 8.201, 4.639], [-2.32, 1.64, 4.639], [-4.639, 6.561, 4.639], [-9.278, 6.561, 4.639], [0.0, 6.561, 4.639], [-4.639, 4.931, 6.962], [-4.643, 11.515, 6.986], [0.011, 4.924, 6.953], [-2.328, 9.873, 6.92], [-6.945, 9.86, 6.93], [-2.316, 3.291, 6.95], [-2.285, 8.11, 9.151], [-6.961, 8.155, 9.207], [4.56, 6.623, 9.318], [0.093, 6.536, 9.3], [-4.634, 6.532, 9.326], [-2.339, 1.729, 9.304], [-2.254, 10.116, 11.046], [2.274, 3.501, 11.236], [-4.606, 11.501, 11.603], [-0.02, 5.018, 11.668], [-2.304, 3.292, 11.746], [-4.635, 5.031, 11.705], [2.676, 7.568, 13.573], [-7.787, 8.809, 14.168], [-4.187, 8.577, 14.143], [-0.735, 8.821, 14.209], [1.145, 5.203, 14.543], [-5.878, 5.239, 14.558], [-4.532, 11.66, 14.624], [-2.261, 4.946, 14.847], [-2.413, 7.43, 15.463], [-0.247, 1.039, 15.443], [-6.009, 7.611, 15.496], [1.027, 7.636, 15.49], [-2.679, 9.916, 15.824], [-6.312, 10.063, 15.892], [-0.366, 3.472, 15.921], [-4.035, 3.533, 15.954], [2.811, 6.092, 16.43], [-4.168, 6.119, 16.447], [-7.622, 6.117, 16.448], [-0.638, 6.062, 16.462], [-2.033, 2.073, 16.912], [-4.356, 8.612, 16.952], [-7.836, 8.579, 16.984], [-0.877, 8.559, 17.018], [-4.58, 11.102, 17.346], [-5.796, 4.587, 17.406], [-2.278, 4.554, 17.415], [1.236, 4.576, 17.421], [-0.166, 0.493, 17.842], [1.014, 7.047, 17.856], [-5.945, 7.049, 17.875], [-2.479, 7.03, 17.899], [-2.714, 9.578, 18.346], [-6.164, 9.573, 18.346], [-0.375, 3.028, 18.359], [-3.876, 3.022, 18.375], [-4.112, 5.532, 18.853], [-0.578, 5.534, 18.861], [-7.577, 5.551, 18.832], [2.896, 5.538, 18.819], [-4.299, 8.07, 19.347], [-0.823, 8.059, 19.364], [-7.779, 8.077, 19.342], [-1.979, 1.513, 19.323], [-4.517, 10.595, 19.808], [-1.057, 10.574, 19.828], [1.286, 4.028, 19.816], [-2.213, 4.034, 19.818], [-2.431, 6.534, 20.318], [1.059, 6.548, 20.304], [-5.91, 6.544, 20.309], [4.531, 6.56, 20.295], [0.834, 9.081, 20.817], [-0.332, 2.525, 20.799], [-2.647, 9.068, 20.821], [-6.118, 9.082, 20.8], [-4.04, 5.04, 21.308], [-0.548, 5.045, 21.297], [-2.87, 11.605, 21.299], [2.938, 5.053, 21.277], [-4.248, 7.554, 21.782], [-0.766, 7.551, 21.788], [-7.728, 7.568, 21.772], [2.706, 7.573, 21.76], [-2.156, 3.523, 22.257], [1.338, 3.524, 22.238], [-0.992, 10.063, 22.273], [-4.464, 10.074, 22.244], [1.112, 6.048, 22.735], [-4.684, 12.612, 22.727], [-2.379, 6.038, 22.751], [-5.862, 6.038, 22.743], [0.886, 8.579, 23.254], [-0.272, 2.032, 23.224], [-2.586, 8.558, 23.26], [-6.071, 8.577, 23.224], [-3.987, 4.528, 23.754], [-0.494, 4.548, 23.734], [-2.81, 11.073, 23.744], [2.986, 4.56, 23.704], [2.767, 7.072, 24.189], [-7.676, 7.036, 24.192], [-0.717, 7.065, 24.223], [-4.205, 7.037, 24.213], [1.399, 3.029, 24.658], [-4.422, 9.567, 24.7], [-2.096, 3.045, 24.698], [-0.942, 9.567, 24.766]]}}, {"contact_face": "(001)", "contact_strains_percent": [-0.3, -6.0], "area_angstrom2": 91.3, "formula": "Cd34Ni89Te36V24", "electron_barrier_eV": -0.2, "hole_barrier_eV": 1.45, "interface_energy_J_per_m2": 1.48, "rough_electron_barriers_at_the_semiconductors_upper_and_lower_faces_from_the_field_in_its_middle_eV": [-0.15, -0.26], "k_mesh": [4, 2, 1], "largest_force_eV_per_angstrom": 0.087, "relaxation_settled": true, "thickest_mixed_layer_angstrom": 0.0, "contact_atoms": 113, "contact_atoms_over_3.6_angstrom_from_the_semiconductors": 79, "structure_from_the_learned_potential": {"lattice_angstrom": [[0.0, 6.561, 0.0], [-13.917, 0.0, 0.0], [-1.668, -0.14, 39.275]], "species": ["Ni", "Ni", "V", "V", "V", "V", "V", "V", "V", "V", "Ni", "Ni", "Ni", "Ni", "Ni", "Ni", "Ni", "Ni", "Ni", "Ni", "Ni", "Ni", "Ni", "Ni", "Ni", "Ni", "Ni", "Ni", "Ni", "Ni", "Ni", "Ni", "Te", "Te", "Te", "Te", "Cd", "Cd", "Cd", "Te", "Te", "Te", "Cd", "Cd", "Cd", "Te", "Te", "Te", "Cd", "Cd", "Cd", "Te", "Te", "Te", "Cd", "Cd", "Cd", "Te", "Te", "Te", "Cd", "Cd", "Cd", "Te", "Te", "Te", "Cd", "Cd", "Cd", "Te", "Te", "Te", "Cd", "Cd", "Cd", "Te", "Te", "Te", "Cd", "Cd", "Cd", "Te", "Te", "Te", "Cd", "Cd", "Cd", "Cd", "Te", "Cd", "Cd", "Te", "Te", "Cd", "Cd", "Cd", "Cd", "Te", "Te", "Te", "Te", "Te", "Ni", "Ni", "Ni", "Ni", "Ni", "Ni", "Ni", "Ni", "Ni", "Ni", "Ni", "Ni", "Ni", "Ni", "Ni", "Ni", "Ni", "Ni", "Ni", "Ni", "Ni", "Ni", "Ni", "Ni", "V", "V", "V", "Ni", "V", "V", "V", "V", "V", "Ni", "Ni", "Ni", "Ni", "Ni", "Ni", "Ni", "Ni", "Ni", "Ni", "Ni", "Ni", "Ni", "Ni", "Ni", "Ni", "Ni", "Ni", "Ni", "Ni", "Ni", "Ni", "Ni", "Ni", "V", "V", "V", "V", "V", "V", "V", "V", "Ni", "Ni", "Ni", "Ni", "Ni", "Ni", "Ni", "Ni", "Ni", "Ni", "Ni", "Ni", "Ni", "Ni", "Ni", "Ni"], "cartesian_positions_angstrom": [[-6.954, 2.336, -15.76], [-6.954, 5.614, -15.741], [-12.164, 3.981, -15.722], [-1.749, 3.981, -15.722], [-8.69, 3.967, -15.731], [-5.221, 3.967, -15.733], [-1.748, 0.69, -15.717], [-8.689, 0.699, -15.725], [-12.164, 0.689, -15.715], [-5.222, 0.7, -15.725], [-13.913, 2.331, -15.711], [-13.914, 5.626, -15.705], [-3.462, 5.622, -15.697], [-10.448, 5.621, -15.696], [-3.463, 2.327, -15.671], [-10.448, 2.327, -15.67], [-6.955, 3.972, -14.007], [-6.952, 0.703, -14.006], [-8.6, 5.615, -13.979], [-5.309, 5.613, -13.978], [-13.916, 4.011, -13.96], [-8.677, 2.334, -13.964], [-5.233, 2.338, -13.964], [-1.76, 2.337, -13.938], [-12.15, 2.339, -13.937], [-13.913, 0.68, -13.928], [-3.516, 3.968, -13.917], [-10.391, 3.968, -13.916], [-3.521, 0.701, -13.879], [-12.124, 5.62, -13.869], [-10.39, 0.701, -13.878], [-1.785, 5.623, -13.87], [-13.911, 2.382, -12.126], [-13.911, 5.632, -12.006], [-10.031, 5.573, -11.976], [-3.873, 5.574, -11.976], [-6.954, 2.368, -11.962], [-10.459, 2.38, -11.854], [-3.451, 2.382, -11.854], [-6.953, 1.521, -9.299], [-11.487, 1.762, -9.238], [-2.416, 1.766, -9.243], [-9.322, 6.518, -9.176], [-4.58, 6.525, -9.171], [-13.91, 0.251, -9.22], [0.002, 4.996, -7.039], [-9.236, 4.871, -6.943], [-4.674, 4.871, -6.943], [-11.605, 3.35, -6.873], [-6.954, 3.197, -6.974], [-2.302, 3.348, -6.875], [-11.598, 1.64, -4.639], [-6.959, 1.64, -4.639], [-2.32, 1.64, -4.639], [-9.278, 0.0, -4.639], [-4.639, 0.0, -4.639], [0.0, 0.0, -4.639], [-9.278, 4.92, -2.32], [-4.639, 4.92, -2.32], [0.0, 4.92, -2.32], [-6.959, 3.28, -2.32], [-2.32, 3.28, -2.32], [-11.598, 3.28, -2.32], [-6.959, 1.64, 0.0], [-2.32, 1.64, 0.0], [-11.598, 1.64, 0.0], [-4.639, 0.0, 0.0], [0.0, 0.0, 0.0], [-9.278, 0.0, 0.0], [-4.639, 4.92, 2.32], [0.0, 4.92, 2.32], [-9.278, 4.92, 2.32], [-2.32, 3.28, 2.32], [-11.598, 3.28, 2.32], [-6.959, 3.28, 2.32], [-2.32, 1.64, 4.639], [-11.598, 1.64, 4.639], [-6.959, 1.64, 4.639], [0.0, 0.0, 4.639], [-9.278, 0.0, 4.639], [-4.639, 0.0, 4.639], [0.008, 4.822, 6.926], [-9.335, 4.955, 6.969], [-4.603, 5.033, 7.092], [-11.537, 3.202, 7.007], [-6.932, 3.456, 6.754], [-2.393, 3.267, 6.984], [-13.88, 0.314, 8.766], [-7.046, 1.598, 8.91], [-4.623, 0.203, 9.425], [-9.313, 6.425, 9.481], [-11.562, 1.691, 9.485], [-2.246, 1.761, 9.49], [-7.73, 4.059, 10.13], [-8.812, 5.604, 12.274], [-12.231, 2.196, 12.304], [-1.56, 2.204, 12.308], [-5.201, 5.546, 12.352], [-4.96, 2.225, 12.479], [-11.925, 5.446, 12.5], [-1.619, 5.455, 12.507], [-8.807, 2.124, 12.528], [-6.906, 3.791, 12.559], [-3.411, 5.475, 14.348], [-5.145, 0.556, 14.361], [-13.812, 5.476, 14.379], [-1.654, 0.575, 14.388], [-12.092, 0.574, 14.401], [-12.101, 3.809, 14.408], [-1.649, 3.813, 14.398], [-5.14, 3.849, 14.418], [-8.628, 3.854, 14.43], [-3.372, 2.203, 14.42], [-6.91, 5.501, 14.435], [-13.838, 2.189, 14.436], [-6.889, 2.174, 14.454], [-10.391, 2.206, 14.456], [-8.638, 0.547, 14.462], [-10.347, 5.47, 14.468], [-1.662, 5.476, 16.165], [-12.099, 2.194, 16.179], [-5.123, 5.493, 16.17], [-1.674, 2.195, 16.169], [-5.145, 2.183, 16.184], [-8.63, 5.475, 16.193], [-12.126, 5.477, 16.196], [-13.845, 0.562, 16.202], [-13.844, 3.826, 16.205], [-3.396, 0.553, 16.199], [-8.618, 2.205, 16.225], [-6.883, 3.846, 16.215], [-3.404, 3.838, 16.208], [-10.373, 0.556, 16.234], [-10.372, 3.835, 16.238], [-6.886, 0.55, 16.238], [-10.372, 5.478, 18.04], [-6.877, 5.474, 18.033], [-3.398, 5.478, 18.025], [-13.85, 5.476, 18.03], [-10.364, 2.196, 18.045], [-6.879, 2.201, 18.041], [-3.405, 2.196, 18.02], [-13.847, 2.196, 18.022], [-8.622, 3.843, 18.063], [-5.139, 3.839, 18.043], [-1.666, 3.835, 18.042], [-12.11, 3.834, 18.056], [-8.624, 0.552, 18.062], [-5.137, 0.555, 18.051], [-1.666, 0.557, 18.041], [-12.11, 0.559, 18.055], [-10.369, 3.838, 19.882], [-6.876, 3.839, 19.881], [-3.401, 3.836, 19.878], [-13.848, 3.835, 19.881], [-10.37, 0.556, 19.883], [-6.876, 0.556, 19.877], [-3.4, 0.558, 19.88], [-13.848, 0.558, 19.881], [-12.111, 2.195, 19.885], [-8.623, 2.196, 19.882], [-5.138, 2.197, 19.881], [-1.667, 2.196, 19.878], [-12.112, 5.476, 19.884], [-8.624, 5.476, 19.884], [-5.137, 5.476, 19.882], [-1.666, 5.476, 19.88], [-12.108, 3.833, 21.715], [-8.623, 3.837, 21.687], [-5.138, 3.833, 21.714], [-1.665, 3.836, 21.714], [-12.108, 0.558, 21.714], [-8.622, 0.554, 21.689], [-5.138, 0.559, 21.711], [-1.665, 0.558, 21.712], [-10.372, 2.195, 21.722], [-6.874, 2.195, 21.72], [-3.402, 2.197, 21.736], [-13.845, 2.196, 21.737], [-10.372, 5.476, 21.726], [-6.873, 5.477, 21.725], [-3.4, 5.477, 21.729], [-13.846, 5.477, 21.73]]}, "structure_relaxed_in_r2scan": {"lattice_angstrom": [[0.0, 6.561, 0.0], [-13.917, 0.0, 0.0], [-1.665, -0.147, 39.314]], "species": ["Ni", "Ni", "V", "V", "V", "V", "V", "V", "V", "V", "Ni", "Ni", "Ni", "Ni", "Ni", "Ni", "Ni", "Ni", "Ni", "Ni", "Ni", "Ni", "Ni", "Ni", "Ni", "Ni", "Ni", "Ni", "Ni", "Ni", "Ni", "Ni", "Te", "Te", "Te", "Te", "Cd", "Cd", "Cd", "Te", "Te", "Te", "Cd", "Cd", "Cd", "Te", "Te", "Te", "Cd", "Cd", "Cd", "Te", "Te", "Te", "Cd", "Cd", "Cd", "Te", "Te", "Te", "Cd", "Cd", "Cd", "Te", "Te", "Te", "Cd", "Cd", "Cd", "Te", "Te", "Te", "Cd", "Cd", "Cd", "Te", "Te", "Te", "Cd", "Cd", "Cd", "Te", "Te", "Te", "Cd", "Cd", "Cd", "Cd", "Te", "Cd", "Cd", "Te", "Te", "Cd", "Cd", "Cd", "Cd", "Te", "Te", "Te", "Te", "Te", "Ni", "Ni", "Ni", "Ni", "Ni", "Ni", "Ni", "Ni", "Ni", "Ni", "Ni", "Ni", "Ni", "Ni", "Ni", "Ni", "Ni", "Ni", "Ni", "Ni", "Ni", "Ni", "Ni", "Ni", "V", "V", "V", "Ni", "V", "V", "V", "V", "V", "Ni", "Ni", "Ni", "Ni", "Ni", "Ni", "Ni", "Ni", "Ni", "Ni", "Ni", "Ni", "Ni", "Ni", "Ni", "Ni", "Ni", "Ni", "Ni", "Ni", "Ni", "Ni", "Ni", "Ni", "V", "V", "V", "V", "V", "V", "V", "V", "Ni", "Ni", "Ni", "Ni", "Ni", "Ni", "Ni", "Ni", "Ni", "Ni", "Ni", "Ni", "Ni", "Ni", "Ni", "Ni"], "cartesian_positions_angstrom": [[-6.957, 2.347, -15.727], [-6.957, 5.617, -15.735], [-12.156, 3.987, -15.75], [-1.759, 3.987, -15.752], [-8.689, 3.975, -15.749], [-5.225, 3.976, -15.752], [-1.759, 0.698, -15.747], [-8.681, 0.708, -15.742], [-12.157, 0.698, -15.745], [-5.233, 0.707, -15.744], [-13.917, 2.338, -15.671], [-13.916, 5.636, -15.672], [-3.465, 5.629, -15.679], [-10.449, 5.629, -15.677], [-3.47, 2.333, -15.64], [-10.444, 2.333, -15.639], [-6.957, 3.989, -13.996], [-6.956, 0.697, -14.001], [-8.601, 5.623, -13.974], [-5.312, 5.622, -13.975], [-13.916, 4.012, -13.929], [-8.676, 2.341, -13.942], [-5.238, 2.342, -13.944], [-1.756, 2.349, -13.925], [-12.158, 2.35, -13.924], [-13.916, 0.695, -13.895], [-3.523, 3.99, -13.909], [-10.39, 3.989, -13.908], [-3.528, 0.695, -13.878], [-12.125, 5.628, -13.891], [-10.387, 0.695, -13.876], [-1.789, 5.629, -13.892], [-13.916, 2.38, -12.117], [-13.916, 5.64, -12.043], [-10.023, 5.59, -11.966], [-3.89, 5.592, -11.967], [-6.954, 2.381, -11.942], [-10.414, 2.376, -11.867], [-3.502, 2.376, -11.869], [-6.956, 1.506, -9.276], [-11.46, 1.744, -9.235], [-2.45, 1.745, -9.238], [-9.302, 6.47, -9.222], [-4.608, 6.471, -9.221], [-13.914, 0.261, -9.263], [0.002, 4.998, -7.031], [-9.237, 4.869, -6.921], [-4.675, 4.869, -6.921], [-11.606, 3.343, -6.91], [-6.957, 3.195, -6.999], [-2.306, 3.342, -6.912], [-11.598, 1.64, -4.639], [-6.959, 1.64, -4.639], [-2.32, 1.64, -4.639], [-9.278, 0.0, -4.639], [-4.639, 0.0, -4.639], [0.0, 0.0, -4.639], [-9.278, 4.92, -2.32], [-4.639, 4.92, -2.32], [0.0, 4.92, -2.32], [-6.959, 3.28, -2.32], [-2.32, 3.28, -2.32], [-11.598, 3.28, -2.32], [-6.959, 1.64, 0.0], [-2.32, 1.64, 0.0], [-11.598, 1.64, 0.0], [-4.639, 0.0, 0.0], [0.0, 0.0, 0.0], [-9.278, 0.0, 0.0], [-4.639, 4.92, 2.32], [0.0, 4.92, 2.32], [-9.278, 4.92, 2.32], [-2.32, 3.28, 2.32], [-11.598, 3.28, 2.32], [-6.959, 3.28, 2.32], [-2.32, 1.64, 4.639], [-11.598, 1.64, 4.639], [-6.959, 1.64, 4.639], [0.0, 0.0, 4.639], [-9.278, 0.0, 4.639], [-4.639, 0.0, 4.639], [0.008, 4.832, 6.92], [-9.33, 4.966, 6.953], [-4.601, 5.06, 7.099], [-11.529, 3.208, 7.033], [-6.916, 3.473, 6.765], [-2.405, 3.27, 7.016], [-13.894, 0.306, 8.796], [-7.074, 1.574, 8.845], [-4.665, 0.206, 9.536], [-9.334, 6.385, 9.547], [-11.579, 1.682, 9.477], [-2.252, 1.755, 9.475], [-7.739, 4.01, 10.129], [-8.802, 5.579, 12.274], [-12.262, 2.198, 12.308], [-1.506, 2.217, 12.298], [-5.27, 5.562, 12.304], [-4.914, 2.223, 12.495], [-11.945, 5.452, 12.496], [-1.621, 5.467, 12.51], [-8.82, 2.104, 12.495], [-6.884, 3.755, 12.529], [-3.407, 5.481, 14.335], [-5.128, 0.544, 14.3], [-13.812, 5.477, 14.367], [-1.653, 0.57, 14.374], [-12.087, 0.565, 14.392], [-12.097, 3.82, 14.397], [-1.652, 3.825, 14.386], [-5.139, 3.86, 14.394], [-8.625, 3.839, 14.41], [-3.359, 2.203, 14.402], [-6.91, 5.499, 14.408], [-13.839, 2.194, 14.414], [-6.895, 2.17, 14.432], [-10.386, 2.203, 14.439], [-8.644, 0.548, 14.443], [-10.349, 5.464, 14.444], [-1.662, 5.475, 16.126], [-12.107, 2.192, 16.144], [-5.119, 5.5, 16.126], [-1.662, 2.198, 16.135], [-5.144, 2.173, 16.129], [-8.627, 5.468, 16.161], [-12.121, 5.478, 16.155], [-13.84, 0.564, 16.218], [-13.836, 3.83, 16.224], [-3.386, 0.558, 16.214], [-8.612, 2.204, 16.178], [-6.88, 3.846, 16.223], [-3.4, 3.834, 16.226], [-10.363, 0.561, 16.241], [-10.367, 3.834, 16.245], [-6.892, 0.543, 16.242], [-10.37, 5.477, 18.038], [-6.876, 5.473, 18.031], [-3.398, 5.478, 18.02], [-13.845, 5.477, 18.03], [-10.364, 2.196, 18.045], [-6.877, 2.198, 18.034], [-3.4, 2.195, 18.021], [-13.846, 2.196, 18.031], [-8.62, 3.841, 18.061], [-5.137, 3.837, 18.035], [-1.662, 3.837, 18.045], [-12.108, 3.836, 18.056], [-8.621, 0.552, 18.057], [-5.136, 0.555, 18.043], [-1.663, 0.556, 18.042], [-12.107, 0.556, 18.054], [-10.368, 3.84, 19.893], [-6.872, 3.841, 19.89], [-3.399, 3.836, 19.889], [-13.847, 3.834, 19.896], [-10.368, 0.552, 19.895], [-6.873, 0.551, 19.887], [-3.398, 0.556, 19.892], [-13.848, 0.559, 19.897], [-12.105, 2.196, 19.895], [-8.619, 2.196, 19.89], [-5.139, 2.197, 19.889], [-1.667, 2.197, 19.896], [-12.113, 5.476, 19.898], [-8.622, 5.476, 19.897], [-5.132, 5.476, 19.891], [-1.662, 5.477, 19.894], [-12.105, 3.832, 21.739], [-8.621, 3.834, 21.705], [-5.139, 3.832, 21.734], [-1.665, 3.837, 21.749], [-12.105, 0.558, 21.736], [-8.621, 0.558, 21.708], [-5.139, 0.558, 21.731], [-1.664, 0.556, 21.745], [-10.368, 2.196, 21.744], [-6.874, 2.195, 21.741], [-3.402, 2.196, 21.76], [-13.844, 2.196, 21.764], [-10.366, 5.476, 21.748], [-6.876, 5.477, 21.746], [-3.401, 5.476, 21.756], [-13.844, 5.477, 21.759]]}}, {"contact_face": "(103)", "contact_strains_percent": [6.7, -3.2], "area_angstrom2": 91.3, "formula": "Cd36Ni84Te39V24", "electron_barrier_eV": 0.09, "hole_barrier_eV": 1.15, "interface_energy_J_per_m2": 1.14, "rough_electron_barriers_at_the_semiconductors_upper_and_lower_faces_from_the_field_in_its_middle_eV": [0.45, -0.26], "k_mesh": [4, 2, 1], "largest_force_eV_per_angstrom": 0.076, "relaxation_settled": true, "thickest_mixed_layer_angstrom": 0.0, "contact_atoms": 108, "contact_atoms_over_3.6_angstrom_from_the_semiconductors": 67, "structure_from_the_learned_potential": {"lattice_angstrom": [[4.639, 6.561, 0.0], [-9.278, 6.561, 0.0], [-2.919, 5.121, 41.195]], "species": ["Ni", "Ni", "Ni", "Ni", "Ni", "Ni", "Ni", "Ni", "Ni", "Ni", "Ni", "Ni", "V", "V", "V", "V", "Ni", "Ni", "Ni", "Ni", "Ni", "Ni", "Ni", "Ni", "Ni", "Ni", "Ni", "Ni", "Te", "Te", "Cd", "Cd", "Te", "Te", "Cd", "Te", "Te", "Te", "Te", "Cd", "Cd", "Cd", "Te", "Te", "Te", "Cd", "Cd", "Cd", "Te", "Te", "Te", "Cd", "Cd", "Cd", "Te", "Te", "Te", "Cd", "Cd", "Cd", "Te", "Te", "Te", "Cd", "Cd", "Cd", "Te", "Te", "Te", "Cd", "Cd", "Cd", "Te", "Te", "Te", "Cd", "Cd", "Cd", "Te", "Te", "Te", "Cd", "Cd", "Cd", "Cd", "Cd", "Te", "Te", "Cd", "Te", "Cd", "Te", "Cd", "Te", "Te", "Cd", "Te", "Te", "Cd", "Cd", "Cd", "Te", "Te", "Ni", "Ni", "Ni", "Ni", "Ni", "Ni", "Ni", "Ni", "Ni", "Ni", "Ni", "Ni", "V", "V", "V", "V", "Ni", "Ni", "Ni", "Ni", "Ni", "Ni", "Ni", "Ni", "Ni", "Ni", "Ni", "Ni", "V", "V", "V", "V", "Ni", "Ni", "Ni", "Ni", "Ni", "Ni", "Ni", "Ni", "Ni", "Ni", "Ni", "Ni", "V", "V", "V", "V", "Ni", "Ni", "Ni", "Ni", "Ni", "Ni", "Ni", "Ni", "Ni", "Ni", "Ni", "Ni", "V", "V", "V", "V", "Ni", "Ni", "Ni", "Ni", "Ni", "Ni", "Ni", "Ni", "Ni", "Ni", "Ni", "Ni", "V", "V", "V", "V"], "cartesian_positions_angstrom": [[-7.282, 7.282, -16.285], [-0.299, 7.262, -16.279], [-1.463, 10.582, -16.267], [0.84, 3.993, -16.262], [-5.959, 11.184, -15.82], [-3.659, 4.651, -15.816], [-4.816, 7.934, -15.816], [2.145, 7.892, -15.791], [-2.39, 8.591, -15.33], [-3.5, 11.826, -15.307], [-0.083, 2.013, -15.3], [-1.192, 5.256, -15.289], [0.081, 9.163, -14.91], [-6.902, 9.155, -14.866], [1.245, 5.845, -14.837], [-5.746, 5.939, -14.839], [-3.324, 6.579, -14.388], [3.661, 6.527, -14.376], [-2.147, 3.206, -14.357], [-4.404, 9.786, -14.378], [-0.866, 7.256, -13.844], [-7.806, 7.235, -13.817], [-1.876, 10.524, -13.738], [0.451, 3.919, -13.689], [-5.397, 7.83, -13.463], [2.899, 4.378, -13.437], [1.591, 7.66, -13.434], [-4.124, 4.497, -13.433], [-1.79, 5.116, -12.739], [-4.099, 11.621, -12.689], [-0.72, 1.828, -12.499], [-3.065, 8.414, -12.451], [-0.094, 9.017, -12.166], [1.435, 5.633, -11.927], [-7.203, 8.979, -11.895], [-5.502, 5.931, -11.939], [-2.165, 1.92, -9.464], [-2.433, 8.075, -9.479], [-6.967, 8.336, -9.153], [-4.745, 6.577, -9.021], [0.159, 6.838, -9.195], [-0.048, 0.379, -8.638], [-4.689, 4.79, -6.919], [-4.569, 11.39, -6.901], [-0.01, 5.026, -7.025], [-2.306, 9.63, -7.081], [-6.999, 9.976, -6.82], [-2.273, 3.278, -6.955], [-2.32, 8.201, -4.639], [-6.959, 8.201, -4.639], [-2.32, 1.64, -4.639], [-4.639, 6.561, -4.639], [-9.278, 6.561, -4.639], [0.0, 6.561, -4.639], [-4.639, 4.92, -2.32], [-4.639, 11.481, -2.32], [0.0, 4.92, -2.32], [-2.32, 9.841, -2.32], [-6.959, 9.841, -2.32], [-2.32, 3.28, -2.32], [-2.32, 8.201, 0.0], [-6.959, 8.201, 0.0], [-2.32, 1.64, 0.0], [-4.639, 6.561, 0.0], [-9.278, 6.561, 0.0], [0.0, 6.561, 0.0], [-4.639, 4.92, 2.32], [-4.639, 11.481, 2.32], [0.0, 4.92, 2.32], [-2.32, 9.841, 2.32], [-6.959, 9.841, 2.32], [-2.32, 3.28, 2.32], [-2.32, 8.201, 4.639], [-6.959, 8.201, 4.639], [-2.32, 1.64, 4.639], [-4.639, 6.561, 4.639], [-9.278, 6.561, 4.639], [0.0, 6.561, 4.639], [-4.642, 4.914, 6.922], [-4.634, 11.48, 6.961], [0.008, 4.922, 6.984], [-2.323, 9.864, 6.929], [-6.959, 9.769, 7.036], [-2.301, 3.298, 6.935], [-4.852, 6.772, 9.048], [-9.023, 6.693, 9.154], [2.358, 8.02, 9.122], [-2.367, 8.145, 9.216], [-0.054, 6.501, 9.355], [-6.949, 8.495, 9.53], [-2.144, 3.386, 11.07], [-4.631, 4.771, 11.124], [-2.443, 9.895, 11.372], [-4.528, 11.753, 11.67], [-0.02, 5.044, 11.801], [2.623, 5.017, 13.576], [-5.649, 8.293, 13.758], [1.329, 8.366, 13.766], [-4.145, 5.177, 13.772], [-1.309, 5.73, 14.294], [-3.622, 12.293, 14.315], [-2.421, 9.042, 14.409], [-0.118, 2.415, 14.556], [2.174, 3.056, 15.25], [1.099, 6.357, 15.254], [-0.157, 9.646, 15.257], [-5.894, 6.37, 15.294], [-4.679, 10.063, 15.534], [-2.392, 3.575, 15.534], [-3.456, 6.934, 15.602], [3.472, 6.853, 15.613], [-2.154, 10.866, 16.141], [0.179, 4.314, 16.157], [-0.984, 7.553, 16.184], [-7.952, 7.528, 16.207], [2.635, 4.915, 16.615], [-4.334, 4.953, 16.638], [1.44, 8.198, 16.643], [-5.517, 8.19, 16.662], [-4.226, 12.049, 17.079], [-1.898, 5.514, 17.08], [-0.766, 2.267, 17.113], [-3.064, 8.834, 17.144], [0.527, 6.174, 17.594], [-6.436, 6.153, 17.619], [-0.63, 9.47, 17.621], [1.687, 2.892, 17.622], [-2.811, 3.528, 18.062], [-5.131, 10.076, 18.073], [-3.961, 6.814, 18.075], [2.991, 6.805, 18.072], [-1.508, 7.436, 18.554], [-2.682, 10.725, 18.572], [-8.481, 7.425, 18.561], [-0.365, 4.171, 18.559], [0.952, 8.079, 19.057], [-4.849, 4.804, 19.067], [-6.015, 8.07, 19.068], [2.104, 4.798, 19.054], [-1.237, 2.152, 19.52], [-2.4, 5.432, 19.521], [-3.563, 8.707, 19.54], [-4.723, 11.985, 19.525], [0.052, 6.062, 20.029], [-1.109, 9.339, 20.034], [-6.914, 6.057, 20.044], [1.206, 2.778, 20.032], [-4.453, 6.697, 20.529], [-5.614, 9.976, 20.522], [2.512, 6.698, 20.514], [-3.286, 3.42, 20.516], [-1.991, 7.33, 21.016], [-3.158, 10.606, 21.026], [0.328, 0.769, 21.018], [-0.833, 4.054, 21.014], [0.464, 7.968, 21.49], [-5.341, 4.68, 21.498], [-6.501, 7.967, 21.497], [1.62, 4.686, 21.492], [-2.886, 5.317, 21.973], [-4.05, 8.592, 21.982], [-5.203, 11.878, 21.978], [-1.719, 2.038, 21.966], [-7.388, 5.94, 22.474], [0.728, 2.679, 22.473], [-0.428, 5.954, 22.464], [-1.595, 9.228, 22.472], [-4.929, 6.58, 22.968], [-6.09, 9.874, 22.962], [2.042, 6.589, 22.953], [-3.767, 3.309, 22.956], [-2.484, 7.221, 23.46], [-3.65, 10.487, 23.474], [-0.142, 0.667, 23.46], [-1.324, 3.943, 23.461], [-5.825, 4.555, 23.937], [-6.975, 7.846, 23.918], [1.131, 4.584, 23.934], [-0.026, 7.848, 23.918], [3.602, 5.225, 24.441], [-2.194, 1.93, 24.411], [-3.365, 5.21, 24.438], [-4.536, 8.476, 24.441]]}, "structure_relaxed_in_r2scan": {"lattice_angstrom": [[4.639, 6.561, 0.0], [-9.278, 6.561, 0.0], [-2.928, 5.102, 41.189]], "species": ["Ni", "Ni", "Ni", "Ni", "Ni", "Ni", "Ni", "Ni", "Ni", "Ni", "Ni", "Ni", "V", "V", "V", "V", "Ni", "Ni", "Ni", "Ni", "Ni", "Ni", "Ni", "Ni", "Ni", "Ni", "Ni", "Ni", "Te", "Te", "Cd", "Cd", "Te", "Te", "Cd", "Te", "Te", "Te", "Te", "Cd", "Cd", "Cd", "Te", "Te", "Te", "Cd", "Cd", "Cd", "Te", "Te", "Te", "Cd", "Cd", "Cd", "Te", "Te", "Te", "Cd", "Cd", "Cd", "Te", "Te", "Te", "Cd", "Cd", "Cd", "Te", "Te", "Te", "Cd", "Cd", "Cd", "Te", "Te", "Te", "Cd", "Cd", "Cd", "Te", "Te", "Te", "Cd", "Cd", "Cd", "Cd", "Cd", "Te", "Te", "Cd", "Te", "Cd", "Te", "Cd", "Te", "Te", "Cd", "Te", "Te", "Cd", "Cd", "Cd", "Te", "Te", "Ni", "Ni", "Ni", "Ni", "Ni", "Ni", "Ni", "Ni", "Ni", "Ni", "Ni", "Ni", "V", "V", "V", "V", "Ni", "Ni", "Ni", "Ni", "Ni", "Ni", "Ni", "Ni", "Ni", "Ni", "Ni", "Ni", "V", "V", "V", "V", "Ni", "Ni", "Ni", "Ni", "Ni", "Ni", "Ni", "Ni", "Ni", "Ni", "Ni", "Ni", "V", "V", "V", "V", "Ni", "Ni", "Ni", "Ni", "Ni", "Ni", "Ni", "Ni", "Ni", "Ni", "Ni", "Ni", "V", "V", "V", "V", "Ni", "Ni", "Ni", "Ni", "Ni", "Ni", "Ni", "Ni", "Ni", "Ni", "Ni", "Ni", "V", "V", "V", "V"], "cartesian_positions_angstrom": [[-7.291, 7.299, -16.271], [-0.304, 7.272, -16.279], [-1.458, 10.578, -16.273], [0.842, 4.0, -16.25], [-5.949, 11.186, -15.807], [-3.656, 4.656, -15.816], [-4.816, 7.935, -15.807], [2.156, 7.895, -15.776], [-2.41, 8.569, -15.359], [-3.53, 11.826, -15.295], [-0.098, 2.01, -15.294], [-1.229, 5.261, -15.287], [0.086, 9.167, -14.943], [-6.918, 9.159, -14.868], [1.211, 5.872, -14.866], [-5.76, 5.92, -14.872], [-3.356, 6.567, -14.383], [3.63, 6.513, -14.363], [-2.181, 3.22, -14.356], [-4.424, 9.778, -14.378], [-0.879, 7.259, -13.85], [-7.804, 7.234, -13.814], [-1.841, 10.464, -13.774], [0.475, 3.936, -13.685], [-5.382, 7.817, -13.455], [2.91, 4.388, -13.414], [1.599, 7.656, -13.402], [-4.122, 4.512, -13.419], [-1.79, 5.119, -12.734], [-4.078, 11.592, -12.706], [-0.695, 1.842, -12.534], [-3.066, 8.415, -12.458], [-0.119, 9.002, -12.187], [1.445, 5.611, -11.894], [-7.188, 8.978, -11.902], [-5.517, 5.95, -11.92], [-2.189, 1.92, -9.444], [-2.409, 8.091, -9.436], [-6.957, 8.328, -9.14], [-4.723, 6.561, -9.08], [0.152, 6.82, -9.238], [-0.05, 0.401, -8.651], [-4.683, 4.81, -6.915], [-4.585, 11.402, -6.901], [-0.021, 5.033, -7.02], [-2.305, 9.652, -7.082], [-7.019, 9.975, -6.842], [-2.282, 3.274, -6.971], [-2.32, 8.201, -4.639], [-6.959, 8.201, -4.639], [-2.32, 1.64, -4.639], [-4.639, 6.561, -4.639], [-9.278, 6.561, -4.639], [0.0, 6.561, -4.639], [-4.639, 4.92, -2.32], [-4.639, 11.481, -2.32], [0.0, 4.92, -2.32], [-2.32, 9.841, -2.32], [-6.959, 9.841, -2.32], [-2.32, 3.28, -2.32], [-2.32, 8.201, 0.0], [-6.959, 8.201, 0.0], [-2.32, 1.64, 0.0], [-4.639, 6.561, 0.0], [-9.278, 6.561, 0.0], [0.0, 6.561, 0.0], [-4.639, 4.92, 2.32], [-4.639, 11.481, 2.32], [0.0, 4.92, 2.32], [-2.32, 9.841, 2.32], [-6.959, 9.841, 2.32], [-2.32, 3.28, 2.32], [-2.32, 8.201, 4.639], [-6.959, 8.201, 4.639], [-2.32, 1.64, 4.639], [-4.639, 6.561, 4.639], [-9.278, 6.561, 4.639], [0.0, 6.561, 4.639], [-4.648, 4.922, 6.921], [-4.636, 11.488, 6.958], [0.004, 4.923, 6.968], [-2.329, 9.863, 6.948], [-6.961, 9.776, 7.046], [-2.31, 3.298, 6.951], [-4.857, 6.764, 9.082], [-9.024, 6.698, 9.176], [2.348, 8.018, 9.115], [-2.383, 8.152, 9.218], [-0.071, 6.502, 9.356], [-6.952, 8.505, 9.529], [-2.179, 3.38, 11.084], [-4.665, 4.747, 11.13], [-2.482, 9.878, 11.418], [-4.547, 11.769, 11.672], [-0.056, 5.038, 11.766], [2.598, 5.006, 13.597], [-5.558, 8.28, 13.807], [1.411, 8.363, 13.804], [-4.159, 5.157, 13.79], [-1.326, 5.72, 14.309], [-3.641, 12.284, 14.335], [-2.396, 9.066, 14.408], [-0.076, 2.432, 14.551], [2.211, 3.04, 15.252], [1.071, 6.369, 15.235], [-0.144, 9.629, 15.248], [-5.918, 6.369, 15.284], [-4.672, 10.07, 15.567], [-2.415, 3.595, 15.553], [-3.488, 6.978, 15.573], [3.452, 6.877, 15.594], [-2.116, 10.865, 16.12], [0.233, 4.312, 16.137], [-0.965, 7.569, 16.176], [-7.935, 7.547, 16.204], [2.651, 4.923, 16.631], [-4.32, 4.958, 16.644], [1.445, 8.202, 16.685], [-5.496, 8.187, 16.713], [-4.234, 12.068, 17.082], [-1.892, 5.531, 17.076], [-0.733, 2.284, 17.102], [-3.024, 8.841, 17.144], [0.52, 6.173, 17.584], [-6.45, 6.15, 17.613], [-0.638, 9.472, 17.62], [1.686, 2.892, 17.622], [-2.821, 3.537, 18.062], [-5.139, 10.079, 18.078], [-3.952, 6.804, 18.065], [2.998, 6.806, 18.061], [-1.5, 7.432, 18.567], [-2.686, 10.727, 18.576], [-8.476, 7.427, 18.577], [-0.37, 4.18, 18.567], [0.95, 8.08, 19.06], [-4.844, 4.804, 19.069], [-6.014, 8.065, 19.073], [2.102, 4.802, 19.055], [-1.234, 2.152, 19.514], [-2.4, 5.427, 19.527], [-3.564, 8.698, 19.533], [-4.724, 11.982, 19.527], [0.051, 6.059, 20.03], [-1.115, 9.339, 20.032], [-6.917, 6.052, 20.044], [1.202, 2.781, 20.028], [-4.451, 6.691, 20.53], [-5.614, 9.972, 20.525], [2.512, 6.696, 20.515], [-3.289, 3.419, 20.523], [-1.987, 7.324, 21.016], [-3.157, 10.601, 21.023], [0.33, 0.767, 21.01], [-0.834, 4.052, 21.014], [0.46, 7.962, 21.494], [-5.344, 4.674, 21.496], [-6.506, 7.958, 21.494], [1.619, 4.682, 21.492], [-2.895, 5.31, 21.977], [-4.06, 8.583, 21.977], [-5.211, 11.87, 21.969], [-1.729, 2.033, 21.962], [-7.39, 5.928, 22.462], [0.718, 2.674, 22.46], [-0.434, 5.948, 22.46], [-1.604, 9.218, 22.467], [-4.932, 6.568, 22.966], [-6.097, 9.863, 22.959], [2.037, 6.581, 22.949], [-3.773, 3.303, 22.96], [-2.489, 7.214, 23.456], [-3.661, 10.478, 23.47], [-0.142, 0.655, 23.44], [-1.332, 3.935, 23.468], [-5.83, 4.544, 23.937], [-6.985, 7.835, 23.914], [1.121, 4.572, 23.933], [-0.047, 7.841, 23.919], [3.589, 5.211, 24.413], [-2.205, 1.911, 24.396], [-3.379, 5.203, 24.429], [-4.536, 8.46, 24.421]]}}, {"contact_face": "(101)", "contact_strains_percent": [-0.0, -5.8], "area_angstrom2": 91.3, "formula": "Cd36Ni91Te38V28", "electron_barrier_eV": -0.18, "hole_barrier_eV": 1.42, "interface_energy_J_per_m2": 1.16, "k_mesh": [4, 2, 1], "largest_force_eV_per_angstrom": 0.101, "relaxation_settled": true, "thickest_mixed_layer_angstrom": 0.0, "contact_atoms": 119, "contact_atoms_over_3.6_angstrom_from_the_semiconductors": 77, "structure_from_the_learned_potential": {"lattice_angstrom": [[0.0, 6.561, 0.0], [-13.917, 0.0, 0.0], [6.379, -2.564, 41.724]], "species": ["Ni", "Ni", "Ni", "Ni", "Ni", "Ni", "Ni", "Ni", "Ni", "Ni", "Ni", "Ni", "Ni", "Ni", "V", "V", "V", "V", "V", "V", "V", "Ni", "Ni", "Ni", "Ni", "Ni", "Ni", "Ni", "Ni", "Ni", "Ni", "Ni", "Ni", "Ni", "Ni", "Te", "Te", "Te", "Cd", "Te", "Cd", "Cd", "Te", "Te", "Te", "Cd", "Cd", "Cd", "Te", "Te", "Cd", "Te", "Cd", "Cd", "Te", "Te", "Te", "Cd", "Cd", "Cd", "Te", "Te", "Te", "Cd", "Cd", "Cd", "Te", "Te", "Te", "Cd", "Cd", "Cd", "Te", "Te", "Te", "Cd", "Cd", "Cd", "Te", "Te", "Te", "Cd", "Cd", "Cd", "Te", "Te", "Te", "Cd", "Cd", "Cd", "Te", "Te", "Te", "Cd", "Cd", "Cd", "Cd", "Cd", "Cd", "Te", "Te", "Te", "Cd", "Cd", "Cd", "Te", "Te", "Te", "Te", "Ni", "Ni", "Ni", "Ni", "Ni", "Ni", "Ni", "Ni", "Ni", "Ni", "Ni", "Ni", "Ni", "Ni", "V", "V", "V", "V", "V", "V", "V", "Ni", "Ni", "Ni", "Ni", "Ni", "Ni", "Ni", "Ni", "Ni", "Ni", "Ni", "Ni", "Ni", "Ni", "Ni", "Ni", "Ni", "Ni", "Ni", "Ni", "Ni", "V", "V", "V", "V", "V", "V", "V", "Ni", "Ni", "Ni", "Ni", "Ni", "Ni", "Ni", "Ni", "Ni", "Ni", "Ni", "Ni", "Ni", "Ni", "Ni", "Ni", "Ni", "Ni", "Ni", "Ni", "Ni", "V", "V", "V", "V", "V", "V", "V", "Ni", "Ni", "Ni", "Ni", "Ni", "Ni", "Ni"], "cartesian_positions_angstrom": [[-4.448, 5.975, -18.838], [-0.468, 5.049, -18.833], [-2.458, 2.228, -18.835], [-8.42, 0.373, -18.815], [-12.398, 1.307, -18.817], [-10.41, 4.126, -18.805], [-6.437, 3.183, -18.803], [-2.657, 4.56, -18.042], [-4.642, 1.749, -18.032], [-0.666, 0.815, -18.025], [-12.599, 3.641, -18.018], [-10.606, 6.451, -18.007], [-8.622, 2.715, -17.999], [-6.633, 5.511, -17.998], [-2.831, 0.318, -17.237], [-0.856, 3.148, -17.236], [-10.804, 2.238, -17.198], [-6.808, 1.301, -17.193], [-4.846, 4.072, -17.195], [-12.773, 5.962, -17.176], [-8.808, 5.034, -17.155], [-9.004, 0.813, -16.463], [-4.995, 6.384, -16.464], [-1.0, 5.494, -16.459], [-3.069, 2.672, -16.457], [-13.015, 1.717, -16.439], [-10.98, 4.575, -16.402], [-7.022, 3.65, -16.368], [-11.217, 0.35, -15.615], [-7.219, 6.032, -15.617], [-3.214, 4.967, -15.618], [-1.312, 1.222, -15.603], [-13.191, 4.012, -15.574], [-5.261, 2.134, -15.556], [-9.248, 3.076, -15.53], [-1.494, 3.513, -14.508], [-3.496, 0.644, -14.482], [-11.46, 2.564, -14.399], [-5.482, 4.543, -14.363], [-7.447, 1.715, -14.354], [-9.44, 5.481, -14.351], [-13.421, 6.322, -14.301], [-4.728, 4.789, -11.609], [-9.227, 4.953, -11.584], [-13.788, 5.255, -11.577], [-7.054, 3.161, -11.45], [-11.618, 3.474, -11.429], [-2.175, 3.623, -11.418], [-2.317, 1.676, -9.372], [-11.574, 1.704, -9.268], [-4.625, 6.547, -9.321], [-6.964, 1.557, -9.2], [-9.311, 6.564, -9.217], [-13.889, 0.111, -9.127], [-0.019, 4.908, -6.956], [-9.268, 4.909, -6.953], [-4.61, 4.936, -6.995], [-11.593, 3.314, -6.897], [-6.922, 3.306, -6.913], [-2.335, 3.244, -6.958], [-11.598, 1.64, -4.639], [-6.959, 1.64, -4.639], [-2.32, 1.64, -4.639], [-9.278, 0.0, -4.639], [-4.639, 0.0, -4.639], [0.0, 0.0, -4.639], [-9.278, 4.92, -2.32], [-4.639, 4.92, -2.32], [0.0, 4.92, -2.32], [-6.959, 3.28, -2.32], [-2.32, 3.28, -2.32], [-11.598, 3.28, -2.32], [-6.959, 1.64, 0.0], [-2.32, 1.64, 0.0], [-11.598, 1.64, 0.0], [-4.639, 0.0, 0.0], [0.0, 0.0, 0.0], [-9.278, 0.0, 0.0], [-4.639, 4.92, 2.32], [0.0, 4.92, 2.32], [-9.278, 4.92, 2.32], [-2.32, 3.28, 2.32], [-11.598, 3.28, 2.32], [-6.959, 3.28, 2.32], [-2.32, 1.64, 4.639], [-11.598, 1.64, 4.639], [-6.959, 1.64, 4.639], [0.0, 0.0, 4.639], [-9.278, 0.0, 4.639], [-4.639, 0.0, 4.639], [-0.04, 4.938, 7.018], [-9.276, 4.962, 6.983], [-4.662, 4.842, 6.927], [-11.609, 3.393, 6.823], [-7.002, 3.278, 6.911], [-2.351, 3.223, 6.985], [-13.776, 0.332, 9.037], [-9.286, 0.2, 9.113], [-4.739, 6.43, 9.2], [-2.401, 1.502, 9.29], [-6.903, 1.672, 9.276], [-11.477, 1.946, 9.258], [-11.316, 3.075, 11.947], [-3.383, 1.277, 12.005], [-7.358, 2.233, 12.006], [-5.338, 5.055, 12.02], [-9.358, 5.936, 12.059], [-1.445, 4.001, 12.155], [-13.346, 0.315, 12.148], [-7.551, 4.562, 13.182], [-11.552, 5.436, 13.193], [-13.578, 2.597, 13.224], [-3.663, 3.575, 13.238], [-1.598, 6.321, 13.272], [-5.606, 0.708, 13.283], [-9.585, 1.609, 13.277], [-9.784, 3.952, 14.028], [-3.811, 5.875, 14.098], [-5.851, 3.028, 14.096], [-1.888, 2.092, 14.102], [-13.744, 4.883, 14.099], [-11.812, 1.188, 14.106], [-7.809, 0.246, 14.13], [-11.96, 3.499, 14.822], [-8.009, 2.574, 14.824], [-4.047, 1.635, 14.841], [-6.008, 5.37, 14.855], [-10.004, 6.297, 14.859], [-2.05, 4.43, 14.882], [-0.072, 0.695, 14.886], [-10.183, 2.079, 15.658], [-8.188, 4.888, 15.658], [-2.238, 0.212, 15.676], [-12.172, 5.825, 15.672], [-0.237, 3.017, 15.677], [-4.219, 3.956, 15.684], [-6.213, 1.149, 15.684], [-10.377, 4.407, 16.451], [-0.444, 5.353, 16.475], [-4.419, 6.292, 16.48], [-6.406, 3.48, 16.477], [-2.429, 2.544, 16.485], [-12.368, 1.605, 16.478], [-8.397, 0.666, 16.478], [-4.621, 2.064, 17.284], [-2.636, 4.879, 17.294], [-8.597, 2.996, 17.27], [-6.61, 5.811, 17.276], [-12.569, 3.936, 17.27], [-10.588, 0.181, 17.272], [-0.648, 1.126, 17.288], [-2.833, 0.654, 18.092], [-0.841, 3.464, 18.082], [-6.808, 1.589, 18.084], [-4.82, 4.404, 18.086], [-10.782, 2.52, 18.075], [-8.793, 5.334, 18.07], [-12.772, 6.273, 18.079], [-3.026, 2.995, 18.888], [-1.039, 5.804, 18.887], [-7.002, 3.928, 18.879], [-5.015, 0.182, 18.886], [-10.978, 4.86, 18.87], [-8.992, 1.111, 18.876], [-12.969, 2.051, 18.88], [-5.218, 2.519, 19.695], [-3.23, 5.333, 19.7], [-9.194, 3.447, 19.678], [-7.206, 6.263, 19.686], [-13.171, 4.387, 19.685], [-11.186, 0.634, 19.685], [-1.244, 1.581, 19.699], [-3.435, 1.106, 20.509], [-1.446, 3.916, 20.504], [-7.41, 2.036, 20.495], [-5.421, 4.853, 20.504], [-11.388, 2.966, 20.488], [-9.399, 5.779, 20.487], [-13.379, 0.159, 20.501], [-1.645, 6.254, 21.309], [-13.576, 2.5, 21.299], [-5.617, 0.631, 21.303], [-3.629, 3.446, 21.305], [-9.596, 1.558, 21.288], [-7.605, 4.375, 21.289], [-11.586, 5.303, 21.287], [-1.84, 2.035, 22.115], [-13.769, 4.839, 22.104], [-5.814, 2.971, 22.106], [-3.827, 5.786, 22.114], [-9.79, 3.892, 22.081], [-7.802, 0.149, 22.09], [-11.785, 1.08, 22.093]]}, "structure_relaxed_in_r2scan": {"lattice_angstrom": [[0.0, 6.561, 0.0], [-13.917, 0.0, 0.0], [6.393, -2.569, 41.738]], "species": ["Ni", "Ni", "Ni", "Ni", "Ni", "Ni", "Ni", "Ni", "Ni", "Ni", "Ni", "Ni", "Ni", "Ni", "V", "V", "V", "V", "V", "V", "V", "Ni", "Ni", "Ni", "Ni", "Ni", "Ni", "Ni", "Ni", "Ni", "Ni", "Ni", "Ni", "Ni", "Ni", "Te", "Te", "Te", "Cd", "Te", "Cd", "Cd", "Te", "Te", "Te", "Cd", "Cd", "Cd", "Te", "Te", "Cd", "Te", "Cd", "Cd", "Te", "Te", "Te", "Cd", "Cd", "Cd", "Te", "Te", "Te", "Cd", "Cd", "Cd", "Te", "Te", "Te", "Cd", "Cd", "Cd", "Te", "Te", "Te", "Cd", "Cd", "Cd", "Te", "Te", "Te", "Cd", "Cd", "Cd", "Te", "Te", "Te", "Cd", "Cd", "Cd", "Te", "Te", "Te", "Cd", "Cd", "Cd", "Cd", "Cd", "Cd", "Te", "Te", "Te", "Cd", "Cd", "Cd", "Te", "Te", "Te", "Te", "Ni", "Ni", "Ni", "Ni", "Ni", "Ni", "Ni", "Ni", "Ni", "Ni", "Ni", "Ni", "Ni", "Ni", "V", "V", "V", "V", "V", "V", "V", "Ni", "Ni", "Ni", "Ni", "Ni", "Ni", "Ni", "Ni", "Ni", "Ni", "Ni", "Ni", "Ni", "Ni", "Ni", "Ni", "Ni", "Ni", "Ni", "Ni", "Ni", "V", "V", "V", "V", "V", "V", "V", "Ni", "Ni", "Ni", "Ni", "Ni", "Ni", "Ni", "Ni", "Ni", "Ni", "Ni", "Ni", "Ni", "Ni", "Ni", "Ni", "Ni", "Ni", "Ni", "Ni", "Ni", "V", "V", "V", "V", "V", "V", "V", "Ni", "Ni", "Ni", "Ni", "Ni", "Ni", "Ni"], "cartesian_positions_angstrom": [[-4.447, 5.97, -18.833], [-0.468, 5.046, -18.837], [-2.455, 2.222, -18.831], [-8.42, 0.369, -18.81], [-12.394, 1.302, -18.824], [-10.404, 4.134, -18.806], [-6.431, 3.195, -18.8], [-2.657, 4.548, -18.02], [-4.634, 1.751, -18.01], [-0.659, 0.813, -18.014], [-12.596, 3.643, -18.008], [-10.61, 6.448, -17.988], [-8.614, 2.724, -17.99], [-6.632, 5.511, -17.965], [-2.82, 0.316, -17.264], [-0.848, 3.125, -17.26], [-10.795, 2.234, -17.236], [-6.804, 1.302, -17.226], [-4.844, 4.07, -17.169], [-12.773, 5.972, -17.166], [-8.811, 5.039, -17.134], [-8.996, 0.823, -16.443], [-4.98, 6.388, -16.43], [-0.993, 5.478, -16.455], [-3.062, 2.665, -16.397], [-13.004, 1.718, -16.423], [-10.982, 4.569, -16.382], [-7.023, 3.644, -16.337], [-11.198, 0.337, -15.6], [-7.21, 6.04, -15.599], [-3.196, 4.969, -15.596], [-1.289, 1.2, -15.589], [-13.183, 4.005, -15.57], [-5.26, 2.134, -15.548], [-9.244, 3.074, -15.534], [-1.477, 3.5, -14.508], [-3.482, 0.654, -14.488], [-11.442, 2.558, -14.417], [-5.458, 4.538, -14.363], [-7.43, 1.736, -14.363], [-9.406, 5.452, -14.344], [-13.368, 6.304, -14.296], [-4.776, 4.768, -11.579], [-9.252, 4.927, -11.562], [-13.824, 5.242, -11.574], [-7.086, 3.088, -11.562], [-11.648, 3.45, -11.494], [-2.214, 3.598, -11.513], [-2.334, 1.68, -9.378], [-11.588, 1.696, -9.269], [-4.636, 6.541, -9.348], [-6.984, 1.554, -9.217], [-9.328, 6.543, -9.238], [-13.911, 0.097, -9.152], [-0.026, 4.907, -6.936], [-9.27, 4.906, -6.93], [-4.622, 4.939, -6.977], [-11.598, 3.306, -6.938], [-6.928, 3.291, -6.963], [-2.348, 3.242, -6.997], [-11.598, 1.64, -4.639], [-6.959, 1.64, -4.639], [-2.32, 1.64, -4.639], [-9.278, 0.0, -4.639], [-4.639, 0.0, -4.639], [0.0, 0.0, -4.639], [-9.278, 4.92, -2.32], [-4.639, 4.92, -2.32], [0.0, 4.92, -2.32], [-6.959, 3.28, -2.32], [-2.32, 3.28, -2.32], [-11.598, 3.28, -2.32], [-6.959, 1.64, 0.0], [-2.32, 1.64, 0.0], [-11.598, 1.64, 0.0], [-4.639, 0.0, 0.0], [0.0, 0.0, 0.0], [-9.278, 0.0, 0.0], [-4.639, 4.92, 2.32], [0.0, 4.92, 2.32], [-9.278, 4.92, 2.32], [-2.32, 3.28, 2.32], [-11.598, 3.28, 2.32], [-6.959, 3.28, 2.32], [-2.32, 1.64, 4.639], [-11.598, 1.64, 4.639], [-6.959, 1.64, 4.639], [0.0, 0.0, 4.639], [-9.278, 0.0, 4.639], [-4.639, 0.0, 4.639], [-0.029, 4.956, 7.012], [-9.265, 4.971, 6.972], [-4.657, 4.864, 6.929], [-11.602, 3.4, 6.85], [-6.99, 3.282, 6.946], [-2.345, 3.239, 7.018], [-13.789, 0.334, 9.095], [-9.269, 0.203, 9.155], [-4.73, 6.363, 9.322], [-2.409, 1.497, 9.266], [-6.883, 1.667, 9.264], [-11.476, 1.944, 9.25], [-11.353, 3.092, 11.941], [-3.436, 1.303, 11.991], [-7.411, 2.248, 11.989], [-5.312, 5.079, 12.014], [-9.342, 5.928, 12.08], [-1.458, 4.003, 12.165], [-13.333, 0.3, 12.163], [-7.531, 4.553, 13.164], [-11.54, 5.432, 13.184], [-13.589, 2.585, 13.21], [-3.675, 3.575, 13.239], [-1.609, 6.35, 13.25], [-5.628, 0.718, 13.264], [-9.601, 1.605, 13.262], [-9.776, 3.952, 13.995], [-3.819, 5.88, 14.064], [-5.856, 3.024, 14.088], [-1.894, 2.108, 14.086], [-13.753, 4.885, 14.032], [-11.822, 1.183, 14.082], [-7.819, 0.226, 14.094], [-11.956, 3.5, 14.79], [-8.005, 2.558, 14.794], [-4.048, 1.626, 14.828], [-6.014, 5.371, 14.881], [-10.008, 6.302, 14.888], [-2.06, 4.457, 14.901], [-0.083, 0.699, 14.908], [-10.185, 2.084, 15.628], [-8.194, 4.875, 15.641], [-2.242, 0.216, 15.658], [-12.182, 5.82, 15.645], [-0.238, 3.03, 15.652], [-4.225, 3.954, 15.674], [-6.212, 1.143, 15.664], [-10.384, 4.397, 16.447], [-0.447, 5.356, 16.469], [-4.421, 6.294, 16.481], [-6.414, 3.467, 16.478], [-2.43, 2.546, 16.486], [-12.371, 1.609, 16.472], [-8.399, 0.664, 16.47], [-4.627, 2.058, 17.281], [-2.643, 4.883, 17.286], [-8.608, 2.989, 17.264], [-6.619, 5.81, 17.267], [-12.578, 3.938, 17.266], [-10.596, 0.182, 17.26], [-0.653, 1.128, 17.276], [-2.835, 0.662, 18.098], [-0.841, 3.468, 18.087], [-6.808, 1.59, 18.086], [-4.822, 4.4, 18.086], [-10.783, 2.523, 18.079], [-8.798, 5.328, 18.066], [-12.773, 6.276, 18.082], [-3.02, 2.996, 18.889], [-1.032, 5.804, 18.887], [-6.998, 3.925, 18.876], [-5.01, 0.176, 18.887], [-10.973, 4.858, 18.869], [-8.986, 1.102, 18.873], [-12.963, 2.049, 18.878], [-5.212, 2.515, 19.698], [-3.224, 5.332, 19.705], [-9.189, 3.439, 19.68], [-7.201, 6.256, 19.689], [-13.166, 4.383, 19.693], [-11.18, 0.631, 19.687], [-1.238, 1.583, 19.703], [-3.428, 1.104, 20.52], [-1.441, 3.921, 20.516], [-7.404, 2.03, 20.502], [-5.416, 4.854, 20.51], [-11.383, 2.965, 20.498], [-9.394, 5.776, 20.496], [-13.372, 0.159, 20.511], [-1.627, 6.254, 21.318], [-13.562, 2.495, 21.306], [-5.602, 0.629, 21.309], [-3.617, 3.439, 21.309], [-9.583, 1.551, 21.292], [-7.59, 4.362, 21.289], [-11.574, 5.298, 21.292], [-1.818, 2.038, 22.128], [-13.75, 4.835, 22.126], [-5.796, 2.97, 22.117], [-3.804, 5.781, 22.13], [-9.773, 3.888, 22.101], [-7.782, 0.141, 22.106], [-11.763, 1.074, 22.107]]}}], "notes_on_the_results": {"notes": ["at electron barriers under 0.12 eV the Fermi level is inside r²SCAN's own conduction band, whose electrons may hold the barrier up", "the search could add or remove atoms at the chemical potentials given, as if from a reservoir, and the interface energy includes what that gained; had the two crystals been their only source, with pure elements left over, the same cells would give 1.50 J/m², or less if those elements reacted in turn", "the calculated gap is 0.2 to 0.4 eV narrower than the measured one"]}, "run_times": ["structure search with the learned potential PET-MAD, 5 runs (183 to 204 atoms): 1,074 to 1,651 s each on 16 vCPUs (AMD EPYC).", "r²SCAN relaxation in our DFT code, 4 runs (183 to 193 atoms): 191 to 263 s each on 60 vCPUs (AMD EPYC, Intel Xeon).", "r²SCAN single point in our DFT code (183 atoms): 1,039 s on 60 vCPUs (Intel Xeon).", "r²SCAN single point in our DFT code, 3 runs (183 to 193 atoms): 162 to 508 s each on 60 vCPUs (AMD EPYC, Intel Xeon)."]}